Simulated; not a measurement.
{"series": "A molecule parts over two of the surface's atoms (the proton's relay: H₂O; the surface: AlN(10-10), with one NH₂ on each top Al and one H on each top N; the atoms to which its halves are drawn: Al and NH₂)", "what_changes": "the etchant", "about": "These values are gathered from the members' own records, and the series may have further members that aren't given here. A pair of members is compared in the methods that have both. The methods disagree on it if two put it in opposite orders, each by more than any stated margin, and it's otherwise too close to tell if one is within that margin. Signs are counted likewise. A percentage is null where the mean size is within the margin. Agreement between methods doesn't show that they're right.", "quantities": [{"quantity": "the barrier from the lowest earlier minimum on the surface to the saddle, in eV", "methods_and_checks": ["Plane-wave PAW DFT on slabs in VASP 6.6.1, with no zero-point terms. A learned potential proposed the structures, r²SCAN+rVV10 converged them, and any other method is a single point on those. This sort of step hasn't been checked against measurements. Where 17 saddles from the same search were set against experiments, mostly for small molecules on silicon and metals, r²SCAN+rVV10's energy from the gas was off by 0.38 eV on average (70% of their mean size), and too low in 16. These checks, and any counts of repeated searches, are from calculations in our DFT code, another code. The quickest 26 of 28 steps that were searched afresh in both codes had the same sort of outcome, though in one a search found only a part of the path. Their r²SCAN+rVV10 barriers and other energies differed by a mean 0.018 eV (under 2%), and by at most 0.05 eV but for two reaction energies (0.13 and 0.28 eV), whose searches probably found different products. The other 2 weren't compared. RPBE has no dispersion term, so can put a state that dispersion binds, as it does a large adsorbed molecule, far too high. The methods' agreement is therefore also counted without it."], "members": [{"member": "HCl", "note": "Its own record lists a doubt. Its path starts with one bond already parted, for which no saddle was located.", "r²SCAN+rVV10": 1.35, "HSE06-D3(BJ)": 1.3, "rev-vdW-DF2": 1.27, "RPBE": 1.28}, {"member": "HF", "r²SCAN+rVV10": 0.32, "HSE06-D3(BJ)": 0.41, "rev-vdW-DF2": 0.4, "RPBE": 0.51}], "agreement": {"margin": 0.03, "all methods but RPBE": {"on_each_member's_sign": {"agree": 2, "disagree": 0}, "on_each_pair's_order": {"agree": 1, "disagree": 0}}, "all methods": {"on_each_member's_sign": {"agree": 2, "disagree": 0}, "on_each_pair's_order": {"agree": 1, "disagree": 0}}, "HSE06-D3(BJ) against r²SCAN+rVV10": {"on_each_member's_sign": {"agree": 2, "disagree": 0}, "on_each_pair's_order": {"agree": 1, "disagree": 0}, "mean_difference": 0.02, "mean_absolute_difference_as_percent_of_the_mean_size": 8.4, "mean_absolute_difference_in_changes_between_members_as_percent_of_their_mean_size": 13.6}, "rev-vdW-DF2 against r²SCAN+rVV10": {"on_each_member's_sign": {"agree": 2, "disagree": 0}, "on_each_pair's_order": {"agree": 1, "disagree": 0}, "mean_difference": 0.0, "mean_absolute_difference_as_percent_of_the_mean_size": 9.6, "mean_absolute_difference_in_changes_between_members_as_percent_of_their_mean_size": 15.5}, "RPBE against r²SCAN+rVV10": {"on_each_member's_sign": {"agree": 2, "disagree": 0}, "on_each_pair's_order": {"agree": 1, "disagree": 0}, "mean_difference": 0.06, "mean_absolute_difference_as_percent_of_the_mean_size": 15.6, "mean_absolute_difference_in_changes_between_members_as_percent_of_their_mean_size": 25.2}}}, {"quantity": "the largest rise on the whole way from the reactants to the products, any desorption included, in eV", "methods_and_checks": ["Plane-wave PAW DFT on slabs in VASP 6.6.1, with no zero-point terms. A learned potential proposed the structures, r²SCAN+rVV10 converged them, and any other method is a single point on those. This sort of step hasn't been checked against measurements. Where 17 saddles from the same search were set against experiments, mostly for small molecules on silicon and metals, r²SCAN+rVV10's energy from the gas was off by 0.38 eV on average (70% of their mean size), and too low in 16. These checks, and any counts of repeated searches, are from calculations in our DFT code, another code. The quickest 26 of 28 steps that were searched afresh in both codes had the same sort of outcome, though in one a search found only a part of the path. Their r²SCAN+rVV10 barriers and other energies differed by a mean 0.018 eV (under 2%), and by at most 0.05 eV but for two reaction energies (0.13 and 0.28 eV), whose searches probably found different products. The other 2 weren't compared. RPBE has no dispersion term, so can put a state that dispersion binds, as it does a large adsorbed molecule, far too high. The methods' agreement is therefore also counted without it."], "members": [{"member": "HCl", "note": "Its own record lists a doubt. Its path starts with one bond already parted, for which no saddle was located. It includes the relay's own desorption.", "r²SCAN+rVV10": 1.48, "HSE06-D3(BJ)": 1.38, "rev-vdW-DF2": 1.32, "RPBE": 1.28}, {"member": "HF", "r²SCAN+rVV10": 0.32, "HSE06-D3(BJ)": 0.41, "rev-vdW-DF2": 0.4, "RPBE": 0.51}], "agreement": {"margin": 0.03, "all methods but RPBE": {"on_each_member's_sign": {"agree": 2, "disagree": 0}, "on_each_pair's_order": {"agree": 1, "disagree": 0}}, "all methods": {"on_each_member's_sign": {"agree": 2, "disagree": 0}, "on_each_pair's_order": {"agree": 1, "disagree": 0}}, "HSE06-D3(BJ) against r²SCAN+rVV10": {"on_each_member's_sign": {"agree": 2, "disagree": 0}, "on_each_pair's_order": {"agree": 1, "disagree": 0}, "mean_difference": -0.005, "mean_absolute_difference_as_percent_of_the_mean_size": 10.6, "mean_absolute_difference_in_changes_between_members_as_percent_of_their_mean_size": 16.4}, "rev-vdW-DF2 against r²SCAN+rVV10": {"on_each_member's_sign": {"agree": 2, "disagree": 0}, "on_each_pair's_order": {"agree": 1, "disagree": 0}, "mean_difference": -0.04, "mean_absolute_difference_as_percent_of_the_mean_size": 13.3, "mean_absolute_difference_in_changes_between_members_as_percent_of_their_mean_size": 20.7}, "RPBE against r²SCAN+rVV10": {"on_each_member's_sign": {"agree": 2, "disagree": 0}, "on_each_pair's_order": {"agree": 1, "disagree": 0}, "mean_difference": -0.005, "mean_absolute_difference_as_percent_of_the_mean_size": 21.7, "mean_absolute_difference_in_changes_between_members_as_percent_of_their_mean_size": 33.6}}}, {"quantity": "the saddle's energy from the gas, in eV", "methods_and_checks": ["Plane-wave PAW DFT on slabs in VASP 6.6.1, with no zero-point terms. A learned potential proposed the structures, r²SCAN+rVV10 converged them, and any other method is a single point on those. This sort of step hasn't been checked against measurements. Where 17 saddles from the same search were set against experiments, mostly for small molecules on silicon and metals, r²SCAN+rVV10's energy from the gas was off by 0.38 eV on average (70% of their mean size), and too low in 16. These checks, and any counts of repeated searches, are from calculations in our DFT code, another code. The quickest 26 of 28 steps that were searched afresh in both codes had the same sort of outcome, though in one a search found only a part of the path. Their r²SCAN+rVV10 barriers and other energies differed by a mean 0.018 eV (under 2%), and by at most 0.05 eV but for two reaction energies (0.13 and 0.28 eV), whose searches probably found different products. The other 2 weren't compared. RPBE has no dispersion term, so can put a state that dispersion binds, as it does a large adsorbed molecule, far too high. The methods' agreement is therefore also counted without it."], "members": [{"member": "HCl", "note": "Its own record lists a doubt. Its path starts with one bond already parted, for which no saddle was located.", "r²SCAN+rVV10": -1.05, "HSE06-D3(BJ)": -1.07, "rev-vdW-DF2": -0.93, "RPBE": 0.07}, {"member": "HF", "r²SCAN+rVV10": -1.33, "HSE06-D3(BJ)": -1.12, "rev-vdW-DF2": -1.16, "RPBE": -0.26}], "agreement": {"margin": 0.03, "all methods but RPBE": {"on_each_member's_sign": {"agree": 2, "disagree": 0}, "on_each_pair's_order": {"agree": 1, "disagree": 0}}, "all methods": {"on_each_member's_sign": {"agree": 1, "disagree": 1}, "on_each_pair's_order": {"agree": 1, "disagree": 0}}, "HSE06-D3(BJ) against r²SCAN+rVV10": {"on_each_member's_sign": {"agree": 2, "disagree": 0}, "on_each_pair's_order": {"agree": 1, "disagree": 0}, "mean_difference": 0.095, "mean_absolute_difference_as_percent_of_the_mean_size": 9.7, "mean_absolute_difference_in_changes_between_members_as_percent_of_their_mean_size": 82.1}, "rev-vdW-DF2 against r²SCAN+rVV10": {"on_each_member's_sign": {"agree": 2, "disagree": 0}, "on_each_pair's_order": {"agree": 1, "disagree": 0}, "mean_difference": 0.145, "mean_absolute_difference_as_percent_of_the_mean_size": 12.2, "mean_absolute_difference_in_changes_between_members_as_percent_of_their_mean_size": 17.9}, "RPBE against r²SCAN+rVV10": {"on_each_member's_sign": {"agree": 1, "disagree": 1}, "on_each_pair's_order": {"agree": 1, "disagree": 0}, "mean_difference": 1.1, "mean_absolute_difference_as_percent_of_the_mean_size": 92.0, "mean_absolute_difference_in_changes_between_members_as_percent_of_their_mean_size": 17.9}}}, {"quantity": "the reaction energy, in eV", "methods_and_checks": ["Plane-wave PAW DFT on slabs in VASP 6.6.1, with no zero-point terms. A learned potential proposed the structures, r²SCAN+rVV10 converged them, and any other method is a single point on those. This sort of step hasn't been checked against measurements. Where 17 saddles from the same search were set against experiments, mostly for small molecules on silicon and metals, r²SCAN+rVV10's energy from the gas was off by 0.38 eV on average (70% of their mean size), and too low in 16. These checks, and any counts of repeated searches, are from calculations in our DFT code, another code. The quickest 26 of 28 steps that were searched afresh in both codes had the same sort of outcome, though in one a search found only a part of the path. Their r²SCAN+rVV10 barriers and other energies differed by a mean 0.018 eV (under 2%), and by at most 0.05 eV but for two reaction energies (0.13 and 0.28 eV), whose searches probably found different products. The other 2 weren't compared. RPBE has no dispersion term, so can put a state that dispersion binds, as it does a large adsorbed molecule, far too high. The methods' agreement is therefore also counted without it."], "members": [{"member": "HCl", "note": "Its own record lists a doubt. It's to the lowest product found. The path's own is -0.92 eV in r²SCAN+rVV10.", "r²SCAN+rVV10": -1.03, "HSE06-D3(BJ)": -1.09, "rev-vdW-DF2": -0.98, "RPBE": -0.97}, {"member": "HF", "r²SCAN+rVV10": -1.44, "HSE06-D3(BJ)": -1.31, "rev-vdW-DF2": -1.37, "RPBE": -1.56}], "agreement": {"margin": 0.03, "all methods but RPBE": {"on_each_member's_sign": {"agree": 2, "disagree": 0}, "on_each_pair's_order": {"agree": 1, "disagree": 0}}, "all methods": {"on_each_member's_sign": {"agree": 2, "disagree": 0}, "on_each_pair's_order": {"agree": 1, "disagree": 0}}, "HSE06-D3(BJ) against r²SCAN+rVV10": {"on_each_member's_sign": {"agree": 2, "disagree": 0}, "on_each_pair's_order": {"agree": 1, "disagree": 0}, "mean_difference": 0.035, "mean_absolute_difference_as_percent_of_the_mean_size": 7.7, "mean_absolute_difference_in_changes_between_members_as_percent_of_their_mean_size": 46.3}, "rev-vdW-DF2 against r²SCAN+rVV10": {"on_each_member's_sign": {"agree": 2, "disagree": 0}, "on_each_pair's_order": {"agree": 1, "disagree": 0}, "mean_difference": 0.06, "mean_absolute_difference_as_percent_of_the_mean_size": 4.9, "mean_absolute_difference_in_changes_between_members_as_percent_of_their_mean_size": 4.9}, "RPBE against r²SCAN+rVV10": {"on_each_member's_sign": {"agree": 2, "disagree": 0}, "on_each_pair's_order": {"agree": 1, "disagree": 0}, "mean_difference": -0.03, "mean_absolute_difference_as_percent_of_the_mean_size": 7.3, "mean_absolute_difference_in_changes_between_members_as_percent_of_their_mean_size": 43.9}}}]}